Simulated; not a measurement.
{"formula": "Mn3TeO8", "space_group": "P1", "property": "infrared spectrum", "method": {"name": "r²SCAN+U (U = 1.7 eV on Mn), from the harmonic vibrations at Γ and the Born charges, with those charges from Berry phases, and with the electronic permittivity in HSE06", "program": "dft", "known_error": "In our tests of r²SCAN on 200 measured infrared and Raman lines of 41 crystals, half of the frequencies were within 1.6% and nine in ten within 7%, soft ones worst, but no intensity was compared with a measurement; none of those tests was on a magnet."}, "notes": ["In our tests HSE06's electronic permittivity was 5% below the measured one in MnO, and 7 to 25% below PBEsol+U's in four oxides.", "By symmetry, the optical modes are 33A, seen in both Raman and infrared spectra.", "Only a few kinds of bond are examined in naming a mode's motion, so it may also stretch others.", "The lines are at their harmonic, transverse frequencies. Stability away from Γ wasn't calculated. Intensities are areas, averaged over directions and for a mole of the formula as it's written. A relative one has the largest as 100. Only the main shares of the kinetic energy are given.", "The values leave out spin–orbit coupling.", "The remaining notes are on the crystal's structure and ground state.", "In our tests on oxides, the gap in r²SCAN with a U missed measured ones by 0.5 eV on average, and was about as often too wide as too narrow.", "r²SCAN+U can choose the wrong magnetic order, or give one to a crystal that really has none."], "caution": "Some of these results are doubtful; see the notes after them.", "values": {"infrared_active_lines": 33, "strongest_line_cm-1": 511, "its_intensity_km_per_mol": 1475, "total_intensity_km_per_mol": 11694, "highest_polar_longitudinal_frequency_cm-1": 785, "lines": [{"frequency_cm-1": 180, "symmetry": "A", "relative_intensity": 1, "raman_active": true, "kinetic_energy": "Mn 77%, O 16%"}, {"frequency_cm-1": 193, "symmetry": "A", "relative_intensity": 11, "raman_active": true, "kinetic_energy": "Mn 47%, O 29%, Te 24%"}, {"frequency_cm-1": 204, "symmetry": "A", "relative_intensity": 0, "raman_active": true, "kinetic_energy": "Mn 56%, O 26%, Te 17%"}, {"frequency_cm-1": 219, "symmetry": "A", "relative_intensity": 2, "raman_active": true, "kinetic_energy": "O 46%, Mn 38%, Te 16%"}, {"frequency_cm-1": 222, "symmetry": "A", "relative_intensity": 6, "raman_active": true, "kinetic_energy": "Mn 55%, O 26%, Te 20%"}, {"frequency_cm-1": 245, "symmetry": "A", "relative_intensity": 7, "raman_active": true, "kinetic_energy": "O 58%, Mn 36%"}, {"frequency_cm-1": 253, "symmetry": "A", "relative_intensity": 9, "raman_active": true, "kinetic_energy": "O 45%, Mn 37%, Te 17%"}, {"frequency_cm-1": 276, "symmetry": "A", "relative_intensity": 5, "raman_active": true, "kinetic_energy": "Mn 54%, O 37%"}, {"frequency_cm-1": 287, "symmetry": "A", "relative_intensity": 8, "raman_active": true, "kinetic_energy": "O 60%, Mn 33%"}, {"frequency_cm-1": 305, "symmetry": "A", "relative_intensity": 10, "raman_active": true, "kinetic_energy": "O 63%, Mn 36%"}, {"frequency_cm-1": 313, "symmetry": "A", "relative_intensity": 12, "raman_active": true, "kinetic_energy": "O 78%, Mn 17%"}, {"frequency_cm-1": 337, "symmetry": "A", "relative_intensity": 5, "raman_active": true, "kinetic_energy": "O 75%, Mn 16%"}, {"frequency_cm-1": 342, "symmetry": "A", "relative_intensity": 5, "raman_active": true, "kinetic_energy": "O 95%"}, {"frequency_cm-1": 364, "symmetry": "A", "relative_intensity": 36, "raman_active": true, "kinetic_energy": "Mn 55%, O 33%"}, {"frequency_cm-1": 373, "symmetry": "A", "relative_intensity": 31, "raman_active": true, "kinetic_energy": "O 73%, Mn 23%"}, {"frequency_cm-1": 393, "symmetry": "A", "relative_intensity": 7, "raman_active": true, "kinetic_energy": "O 84%"}, {"frequency_cm-1": 426, "symmetry": "A", "relative_intensity": 60, "raman_active": true, "kinetic_energy": "O 84%", "motion": "stretches Mn–O"}, {"frequency_cm-1": 439, "symmetry": "A", "relative_intensity": 0, "raman_active": true, "kinetic_energy": "Mn 62%, O 27%"}, {"frequency_cm-1": 469, "symmetry": "A", "relative_intensity": 23, "raman_active": true, "kinetic_energy": "O 84%", "motion": "stretches Mn–O"}, {"frequency_cm-1": 486, "symmetry": "A", "relative_intensity": 26, "raman_active": true, "kinetic_energy": "O 81%, Mn 18%", "motion": "stretches Mn–O"}, {"frequency_cm-1": 505, "symmetry": "A", "relative_intensity": 75, "raman_active": true, "kinetic_energy": "O 89%", "motion": "stretches Mn–O"}, {"frequency_cm-1": 511, "symmetry": "A", "relative_intensity": 100, "raman_active": true, "kinetic_energy": "O 80%, Mn 17%", "motion": "stretches Mn–O"}, {"frequency_cm-1": 522, "symmetry": "A", "relative_intensity": 44, "raman_active": true, "kinetic_energy": "O 89%", "motion": "stretches Mn–O"}, {"frequency_cm-1": 537, "symmetry": "A", "relative_intensity": 83, "raman_active": true, "kinetic_energy": "O 85%", "motion": "stretches Mn–O"}, {"frequency_cm-1": 562, "symmetry": "A", "relative_intensity": 52, "raman_active": true, "kinetic_energy": "O 90%", "motion": "stretches Mn–O"}, {"frequency_cm-1": 580, "symmetry": "A", "relative_intensity": 48, "raman_active": true, "kinetic_energy": "O 93%", "motion": "stretches Mn–O"}, {"frequency_cm-1": 590, "symmetry": "A", "relative_intensity": 31, "raman_active": true, "kinetic_energy": "O 92%", "motion": "stretches Mn–O and Te–O"}, {"frequency_cm-1": 613, "symmetry": "A", "relative_intensity": 21, "raman_active": true, "kinetic_energy": "O 92%", "motion": "stretches Mn–O and Te–O"}, {"frequency_cm-1": 640, "symmetry": "A", "relative_intensity": 23, "raman_active": true, "kinetic_energy": "O 95%", "motion": "stretches Mn–O"}, {"frequency_cm-1": 658, "symmetry": "A", "relative_intensity": 20, "raman_active": true, "kinetic_energy": "O 95%", "motion": "stretches Mn–O and Te–O"}, {"frequency_cm-1": 677, "symmetry": "A", "relative_intensity": 13, "raman_active": true, "kinetic_energy": "O 96%", "motion": "stretches Mn–O and Te–O"}, {"frequency_cm-1": 706, "symmetry": "A", "relative_intensity": 12, "raman_active": true, "kinetic_energy": "O 94%", "motion": "stretches Te–O and Mn–O"}, {"frequency_cm-1": 739, "symmetry": "A", "relative_intensity": 8, "raman_active": true, "kinetic_energy": "O 97%", "motion": "stretches Te–O and Mn–O"}]}, "structure": {"cell": {"a": 4.546, "b": 4.909, "c": 5.581, "alpha": 87.87, "beta": 87.43, "gamma": 85.61}, "sites": [["Mn", "1a", 0, 0, 0], ["Mn", "1a", 0.0123, 0.4994, 0.3125], ["Mn", "1a", 0.5049, 0.0023, 0.4891], ["Te", "1a", 0.5041, 0.4965, 0.7926], ["O", "1a", 0.2425, 0.1698, 0.2754], ["O", "1a", 0.2407, 0.6621, 0.0307], ["O", "1a", 0.2746, 0.1816, 0.7598], ["O", "1a", 0.2827, 0.6925, 0.5407], ["O", "1a", 0.7275, 0.3089, 0.5314], ["O", "1a", 0.729, 0.807, 0.7448], ["O", "1a", 0.7615, 0.331, 0.0219], ["O", "1a", 0.7684, 0.8351, 0.2599]], "relaxed_in": "r²SCAN+U (U = 1.7 eV on Mn)", "starting_structure": "a calculated one from the Open Quantum Materials Database"}, "ground_state": {"method": "r²SCAN+U", "program": "dft", "energy_above_hull_meV_per_atom": 29, "magnetic_order": "antiferromagnetic", "kind_of_order_is_decided_in_this_method": false}, "notes_on_the_results": {"notes": ["The second strongest line, at 537 cm⁻¹, is 83% as strong as the strongest, so a small error could make them change places.", "The Born charges, as means over directions and each element's atoms, are 3.86 for Mn, 5.73 for Te and −2.16 for O. A line's dipole needn't follow from the mean Born charges, since their principal values run from 2.68 to 5.02 for Mn, from 4.35 to 6.97 for Te and from −3.97 to −0.80 for O.", "The remaining notes are on the crystal's structure and ground state.", "The magnetic order is undecided, since the lowest states are too close to rank with confidence.", "The gap depends on the order: in r²SCAN+U and on the same k-points, another state, with a net moment of 11.0 μB per formula unit, has a gap that is 0.70 eV narrower."]}, "run_times": {"this_property": ["r²SCAN+U finite-difference Γ-point phonons with their ground state (24 atoms, 96 k-points, spin-polarised): 22 min on 16 vCPUs (AMD EPYC).", "r²SCAN+U single point with Berry-phase polarisation, 73 runs (24 atoms, 252 k-points, spin-polarised): 65 s to 3.3 min each on 16 vCPUs, summing to 1.8 h.", "HSE06 single point (24 atoms, 36 k-points, spin-polarised): 9.4 min on 16 vCPUs (AMD EPYC).", "HSE06 DFPT permittivity and Born charges with their ground state (24 atoms, 36 k-points, further k-points of its own for the field's response, spin-polarised): 8.6 min on 32 vCPUs (AMD EPYC).", "Together these used 41 vCPU-hours."]}}